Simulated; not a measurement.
{"formula": "Ho3CuSiS7", "space_group": "P6_3", "property": "surface energy and band edges", "of": {"face": "(1 1 -2 0)", "termination": "Ho (out of HoS), with Ho at 0.48 Å, S (out of HoS) at 0.81 Å and S at 1.05 Å beneath it as cut"}, "method": {"name": "r²SCAN on a slab, with HSE06 for the band edges that are marked so", "program": "our DFT code", "known_error": "In our tests on ten faces, ionisation energies were on average 0.4 eV off in HSE06 and 0.8 in r²SCAN, and up to 1.1 and 1.7 too low (MgO), and seven faces' affinities 0.3 and 0.4 eV off on average, and up to 0.9 and 1.2; the surface energy is untested."}, "notes": ["The band edges are the crystal's own, and leave out the face's states in the gap.", "The cut isn't flat, but goes round some atoms.", "The cut breaks 16.6 Ho–S (2.77 to 2.99 Å) bonds per nm², for the two new faces together.", "The band edges leave out the 4f levels of Ho, which may really lie in the gap and set the ionisation energy or the affinity.", "The slab is bare and stoichiometric. A learned potential (PET-OMat) chose its cut and starting positions, from which r²SCAN relaxed it, with its middle held. A reconstruction may have been missed.", "The remaining notes are on the crystal's structure and ground state.", "Ho is calculated as trivalent, with its 4f electrons held in the core, so their moment and levels are left out. Its PAW file is pslibrary's, regenerated with an added f projector that was set by agreement with VASP.", "r²SCAN puts Cu's and Ag's filled d levels too high, so such a compound's gap is typically 0.6 to 1.1 eV too narrow, and can close."], "structure": {"cell": {"a": 9.817, "c": 5.685}, "sites": [["Ho", "6c", 0.1303, 0.3576, 0], ["Cu", "2a", 0, 0, 0.4515], ["Si", "2b", "1/3", "2/3", 0.5892], ["S", "2b", "1/3", "2/3", 0.2197], ["S", "6c", 0.0958, 0.2579, 0.4687], ["S", "6c", 0.1058, 0.5824, 0.7388]], "relaxed_in": "r²SCAN", "starting_structure": "a calculated one from the Materials Project", "slab": {"atoms": 120, "thickness_A": 24.5, "surface_cell": {"a": 5.68, "b": 17.0, "gamma": 90.0}}}, "values": {"surface_energy_J_per_m2": 0.98, "ionisation_energy_eV": 4.32, "electron_affinity_eV": 2.21, "ionisation_energy_hse06_eV": 4.74, "electron_affinity_hse06_eV": 1.97, "gap_at_face_eV": 1.45, "filled_surface_states_above_valence_top_eV": 0.14, "empty_surface_states_below_conduction_bottom_eV": 0.52, "tensile_surface_stress_averaged_over_directions_N_per_m": 0.2, "outer_atoms_move_out_from_slab_middle_A": {"Ho": -0.62}}, "ground_state": {"method": "r²SCAN", "program": "our DFT code", "energy_above_hull_meV_per_atom": 0, "magnetic_order_without_4f_moments": "none"}, "notes_on_the_results": {"notes": ["Another cut of this face gives 0.92 J/m²."]}, "run_times": {"this_property": ["The learned potential PET-OMat, first guess at the structure, which DFT may not use (24 atoms): 12 s on 4 vCPUs (Intel Xeon).", "The learned potential PET-OMat, screening and relaxations of candidate slabs, 5 runs (at most 128 atoms): from 64 s (1 face) to 12 min (13 faces) on 16 vCPUs, summing to 20 min.", "Our DFT code, r²SCAN relaxation in a fixed cell, 6 runs (cell with vacuum): from 32 s (48 atoms, 6 k-points, 5 steps) to 99 s (120 atoms, 3 k-points, 6 steps) on 16 vCPUs (AMD EPYC), summing to 5.9 min.", "Our DFT code, r²SCAN single point, 23 runs: from 15 s (48 atoms, 6 k-points, cell with vacuum) to 15 min (120 atoms, 30 k-points, cell with vacuum) on 16 vCPUs (AMD EPYC), summing to 67 min.", "Our DFT code, r²SCAN single point, 5 runs (24 atoms): from 20 s (45 k-points) to 34 s (36 k-points) on 4 vCPUs (AMD EPYC), summing to 2.3 min.", "Our DFT code, r²SCAN single point with band energies, 3 runs (bands at 18 k-points, cell with vacuum): from 99 s (72 atoms, 12 k-points) to 5.1 min (120 atoms, 8 k-points) on 16 vCPUs, summing to 11 min.", "Our DFT code, r²SCAN single point with band energies (24 atoms, 36 k-points, bands at 1 k-point): 21 s on 4 vCPUs (AMD EPYC).", "Our DFT code, HSE06 single point with band energies (24 atoms, 36 k-points, bands at 2 k-points): 3.6 min on 16 vCPUs (AMD EPYC).", "Our DFT code, HSE06 single point, 3 runs (cell with vacuum): from 28 min (48 atoms, 6 k-points) to 36 min (72 atoms, 3 k-points) on 16 vCPUs (AMD EPYC), summing to 95 min.", "Together these used 54 vCPU-hours.", "These runs were for 9 cuts of its faces together."]}}